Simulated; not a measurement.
{"property": "XPS core-level shifts at a defect", "host": "hafnon, HfSiO₄", "formula": "HfSiO4", "space_group": "I4_1/amd", "defect": "Al on a site of Si next to Ti on a site of Hf", "symbol": "Al_Si–Ti_Hf(-1)", "charge": -1, "series": ["Core-level shifts of Al in hafnon, HfSiO₄", "Core-level shifts of Ti in hafnon, HfSiO₄", "Core-level shifts of the host's atoms around a guest on a site of Si next to Ti on a site of Hf in hafnon, HfSiO₄"], "method": "Every value is calculated by DFT, and not measured, in the plane-wave PAW program VASP 6.6.1. The cell has 180 sites, on a lattice from r²SCAN in our DFT code, with one mean-value k-point, a cutoff of 410 eV and the PAW files Al_GW, Hf_sv_GW, O, Si_GW and Ti_sv. The start is the lowest state of this charge in an earlier search of many sites, shapes and spins, in r²SCAN and HSE06. Its relaxation is in the meta-GGA r²SCAN, as a closed shell. That state's bonds, charges and core levels are used to choose at most three atoms, within 5.5 Å of the defect. On that structure, r²SCAN, the screened hybrid HSE06 and the GGA PBEsol give each one's binding energy as the difference of two total energies (ΔSCF), without and with a whole core hole. Its electron leaves the cell, the valence electrons relax, and the atoms and the other core electrons are held. The hole has no spin, and there is no spin–orbit coupling. Such an energy holds a constant of the PAW file, so only its shift is given, from a reference in the same supercell. Our own code aligns each cell with the perfect one by its far atoms' core levels, and takes out the potential of a charged defect's images, as Kumagai and Oba's point charges (Phys. Rev. B 89, 195205) in the crystal's calculated static permittivity. Bader charges are from critic2, with the smooth valence density summed in the whole density's basins, so they can differ from all-electron ones. The warm-ups start from neutral atoms' density, which in a charged cell draws a harmless warning from VASP's mixer (BRMIX).", "definitions": "A positive shift is to a higher binding energy. It's that between two peaks of one sample, with one Fermi level, in the limit of few defects. A defect that moves the Fermi level also moves all the peaks together, which isn't counted. A charged defect's own potential is counted, with no screening by free carriers or by a nearby defect of the other sign. The initial-state part is from the Kohn–Sham core level in the ground state, and the screening part is the rest, which is negative where the electrons screen the hole better than at the reference. The final state is the one that an SCF with a closed shell reached, and there are no satellites, widths or intensities. Few atoms lie beside a dilute defect, so a shift doesn't show that its peak could be seen. A small v is a vacancy.", "lab_check": "This method missed its lab check, whose mark was a mean miss of 25%. On 36 shifts of a host's atom with one or two known bonds changed, r²SCAN's mean miss was 0.63 eV, or 56% of the measured shifts' mean size (59% in HSE06 and 52% in PBEsol). Of the 34 that were measured at 0.3 eV or more, it gave 33 the right sign and 1 almost no shift, but it gave the smaller shift of Si–H in silicon the wrong sign. All are lines of O, C, Si, Ge or As, so no metal's line was checked, and none was measured at a lone defect in a bulk crystal. They are of the same bond at a surface, at an interface or in a film, where its strain, screening and charge differ. Our shift was too large in 13 of the 14 where our defect was charged (mostly O–H), and too small in 15 of the 22 where it was neutral. On 6 shifts between two forms of a guest, mostly in heavily doped or implanted samples, r²SCAN's mean miss was 2.55 eV (89%), with every sign right. Most of that miss is from two shifts in SiO₂ between forms of opposite charge, which it made about 2.5 times too large.", "known_error": "In our tests in r²SCAN, a cell about twice as large moved 35 shifts at 16 charged defects by a mean 0.02 eV (1.5% of their mean size) and at most 0.08, and 12 shifts at 6 neutral ones by a mean 0.04 eV (6%) and at most 0.15, at a deep defect in silicon. A cutoff of 600 eV with harder PAW files for the light elements moved 20 shifts by a mean 0.01 eV (0.7%). Like atoms' core levels in the perfect cells differ by up to 0.04 eV, and mostly by under 0.01, so a shift of under 0.1 eV means little. Searching 61 defects again, with three times the random moves, found a lower state at 7 of their 183 stable charges (4%).", "notes": ["In our tests on a few gas molecules, the frozen core of this PAW file for Al put two Al 2p shifts a mean 0.15 eV (12%) off all-electron ΔSCF's in PySCF."], "lines": [{"line": "Al 2p", "atom": "Al1", "which": "the defect's own Al", "neighbours_in_r²SCAN": "4 O at 1.72 to 1.75 Å", "Bader_charge_in_r²SCAN_e": 2.46, "against": "the line of Al_Si(-1) in the same crystal", "shift_eV": {"r²SCAN": 0.18, "HSE06": 0.19, "PBEsol": 0.17}, "agreement_between_methods": "The three methods agree on the sign. They span 0.02 eV, or 11% of their mean size.", "parts_in_r²SCAN_eV": {"initial_state": 0.24, "screening": -0.06}, "alignment_and_images_included_in_r²SCAN_eV": -0.03, "reference_sites_in_r²SCAN": [{"neighbours": "4 O at 1.72 Å", "Bader_charge_e": 2.46}]}, {"line": "Ti 2p", "atom": "Ti2", "which": "the defect's own Ti", "neighbours_in_r²SCAN": "8 O at 1.89 to 2.29 Å", "Bader_charge_in_r²SCAN_e": 2.38, "against": "the line of Ti_Hf(0) in the same crystal", "shift_eV": {"r²SCAN": -0.5, "HSE06": -0.53, "PBEsol": -0.48}, "agreement_between_methods": "The three methods agree on the sign. They span 0.05 eV, or 10% of their mean size.", "parts_in_r²SCAN_eV": {"initial_state": -0.6, "screening": 0.1}, "alignment_and_images_included_in_r²SCAN_eV": -0.27, "reference_sites_in_r²SCAN": [{"neighbours": "8 O at 2.04 to 2.23 Å", "Bader_charge_e": 2.4}]}, {"line": "O 1s", "atom": "O6", "which": "the O whose bonds the defect changes most, or one of several such, which is on or near a site of its own, 1.7 Å from the nearest part of the defect", "neighbours_in_r²SCAN": "1 Al at 1.75 Å, 1 Ti at 1.89 Å and 1 Hf at 2.27 Å", "Bader_charge_in_r²SCAN_e": -1.32, "against": "the line of O in the perfect crystal", "shift_eV": {"r²SCAN": -1.12, "HSE06": -1.1, "PBEsol": -1.08}, "agreement_between_methods": "The three methods agree on the sign. They span 0.04 eV, or 4% of their mean size.", "parts_in_r²SCAN_eV": {"initial_state": -0.54, "screening": -0.58}, "alignment_and_images_included_in_r²SCAN_eV": -0.31, "reference_sites_in_r²SCAN": [{"neighbours": "1 Si at 1.62 Å and 2 Hf at 2.12 to 2.26 Å", "Bader_charge_e": -1.48}]}], "structure_in_r²SCAN": {"shape": "One Al lies on a 4-fold site of Si, with 4 O at 1.72 to 1.75 Å. One Ti lies on an 8-fold site of Hf, with 8 O at 1.89 to 2.29 Å. Those two atoms are 3.51 Å apart.", "largest_force_eV_per_Å": 0.03, "triplet_above_the_closed_shell_at_this_structure_and_k_point_eV": 3.89, "nearest_and_most_shifted_atoms": {"columns": "atom, x, y and z (Å from the defect's middle), Bader charge (e), and initial-state shift (eV; Al 2p, Hf 4f, O 1s, Si 2p and Ti 2p) from its own site in the perfect crystal, or for one of the defect's own atoms from its reference", "rows": ["Al1 1.578 0.000 0.768 +2.46 +0.24", "Ti2 -1.577 0.000 -0.768 +2.38 -0.60", "O3 1.622 1.257 1.946 -1.42 -1.07", "O4 1.625 -1.258 1.947 -1.42 -1.06", "O5 2.837 0.003 -0.418 -1.42 -0.96", "O6 0.272 -0.001 -0.394 -1.32 -0.54", "O7 -1.648 2.002 -1.148 -1.45 -0.18", "O8 -1.651 -2.003 -1.150 -1.45 -0.18", "O9 -3.644 0.005 -0.318 -1.46 -0.34", "O10 -0.439 0.002 -2.659 -1.45 -0.34", "O11 -2.854 0.001 -2.632 -1.45 -0.30", "O12 -1.636 -1.212 1.170 -1.46 -0.35", "O13 -1.636 1.216 1.173 -1.46 -0.35", "Si14 -1.655 0.002 -3.718 +3.19 -0.35", "Hf15 1.640 -0.002 3.735 +2.73 -0.49", "Hf16 1.631 0.001 -2.211 +2.73 -0.44", "Hf17 1.646 3.258 2.293 +2.72 -0.47", "Hf18 1.644 -3.259 2.292 +2.72 -0.47"]}, "references": {"Al_Si(-1)": "One Al lies on a 4-fold site of Si, with 4 O at 1.72 Å.", "Ti_Hf(0)": "One Ti lies on an 8-fold site of Hf, with 8 O at 2.04 to 2.23 Å."}, "primitive_cell_Å": ["3.2906 3.2906 2.9854", "-3.2906 -3.2906 2.9854", "3.2906 -3.2906 -2.9854"], "supercell_matrix": [[3, 1, 1], [-1, 0, 2], [-2, -3, -2]], "nearest_image_Å": 13.7}, "run_times": ["r²SCAN relaxation in VASP, with core levels and a triplet's single point, 3 runs (180 atoms): 1,558 to 1,825 s each on 16 vCPUs (AMD EPYC, Intel Xeon).", "r²SCAN relaxation of the perfect cell in VASP, with core levels (180 atoms): 632 s on 16 vCPUs (AMD EPYC).", "r²SCAN single point in VASP, and its Bader charges in critic2, 4 runs (180 atoms): 350 to 461 s each on 16 vCPUs (AMD EPYC, Intel Xeon).", "r²SCAN single points without a core hole and with each, in VASP, from a semilocal warm-up, 4 runs (180 atoms): 966 to 2,362 s each on 16 vCPUs (AMD EPYC).", "HSE06 single point without a core hole, in VASP, from a semilocal warm-up, 4 runs (180 atoms): 1,890 to 2,858 s each on 16 vCPUs (AMD EPYC, Intel Xeon).", "HSE06 single point with a core hole, in VASP, from a semilocal warm-up, 6 runs (180 atoms): 1,685 to 16,563 s each on 16 vCPUs (AMD EPYC, Intel Xeon).", "PBEsol single points without a core hole and with each, in VASP, from a semilocal warm-up, 4 runs (180 atoms): 502 to 1,306 s each on 16 vCPUs (AMD EPYC).", "PBEsol single point without a core hole, in VASP, from a semilocal warm-up (180 atoms): 259 s on 16 vCPUs (AMD EPYC)."]}